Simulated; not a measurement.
{"formula": "Sc3RuPt2", "space_group": "P-3m1", "property": "Bader charges", "method": {"name": "r²SCAN, with Bader's analysis of the density", "program": "our DFT code", "known_error": "In our tests on over 100 crystals, our DFT code's and VASP's mean charges of an element differed by 0.01 e in the median, and by about 0.3 e at most, in perchlorates, where our DFT code's match a calculation with all the electrons."}, "notes": ["A Bader charge is not an oxidation state: in a salt it's usually smaller, and in an alloy it also counts how the atoms share the space.", "Our own script averages the atoms' charges, and gives any maximum of the density on a bond between two like atoms of a non-metal or metalloid to those atoms.", "Electrons between the atoms, as in an electride, count as an atom's unless the density has a maximum there.", "The values leave out spin–orbit coupling."], "caution": "The crystal's structure or ground state is in some doubt; see the notes after the results.", "values": {"mean_charges_e": {"Sc": 1.62, "Ru": -1.29, "Pt": -1.79}, "mean_basin_volumes_Å3": {"Sc": 10.0, "Ru": 22.5, "Pt": 25.2}}, "structure": {"cell": {"a": 4.593, "c": 5.628}, "sites": [["Sc", "1a", 0, 0, 0], ["Sc", "2d", "1/3", "2/3", 0.3373], ["Ru", "1b", 0, 0, 0.5], ["Pt", "2d", "1/3", "2/3", 0.8275]], "relaxed_in": "r²SCAN", "starting_structure": "a calculated one from the Alexandria database"}, "ground_state": {"method": "r²SCAN", "program": "our DFT code", "energy_above_hull_meV_per_atom": 36, "magnetic_order": "none"}, "notes_on_the_results": {"notes": ["The remaining notes are on the crystal's structure and ground state.", "Another structure of this formula, one from Alexandria in space group P4/mmm, lies 29 meV per atom below the crystal."]}, "run_times": {"this_property": ["Our DFT code, r²SCAN single point with Bader charges (6 atoms, 972 k-points): 32 s on 4 vCPUs (Intel Xeon)."]}}